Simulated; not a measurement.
{"formula": "NbMnGaC", "space_group": "P-3m1", "property": "orbital make-up of the electronic states", "method": {"name": "r²SCAN, with Löwdin's projections of the states", "program": "our DFT code", "known_error": "In our tests on 61 crystals, our DFT code and VASP agreed within 0.05 eV on a centre and 1 point on a share nine times in ten, but another choice of orbitals often changes a share by 10 to 60% of itself, and typically moves a centre by 0.1 eV, or by 0.3 for an early metal's d and 0.7 for a metal's p."}, "notes": ["Our DFT code projects the states on free atoms' orbitals, made orthogonal by Löwdin's method, and our own script averages over energy, so counts and shares are approximate.", "A shell's centre is the mean energy of the middle 80% of its filled states, over all its element's atoms, and its marks are the means around their 10% and 90% points. Its count includes its share of the bonds, so a formally empty shell has one too.", "Energies are from the Fermi level, and states are counted down to −12 eV, or −17 for Nb 4d, Ga 4s, Ga 4p and C 2p. A shell may have gaps between its marks, so its centre is a mean and needn't be a level. Weight in a distant band can pull a mark far out, and the centre too.", "Densities of states are of both spins, and are converged to about 5%, except beside narrow peaks and in dips. Those at the Fermi level are averaged over about 0.1 eV, so beside a steep edge they take in its tail.", "The rest of the states lies in shells that aren't named, such as most elements' outer s, or in no orbital, as between the atoms. Most metals' empty p shells aren't projected on, so their neighbours' counts and shares take in part of that weight.", "The remaining notes are on the crystal's structure and ground state.", "r²SCAN can give a metal moments that are too large, or that the real one lacks, and can choose the wrong order."], "values": {"filled_shells": {"Nb 4d": {"electrons_per_atom": 4.1, "centre_eV": -3.41, "lower_mark_eV": -8.1, "upper_mark_eV": -0.8}, "Mn 3d": {"electrons_per_atom": 5.6, "centre_eV": -2.93, "lower_mark_eV": -5.6, "upper_mark_eV": -1.1}, "Ga 4s": {"electrons_per_atom": 1.2, "centre_eV": -6.6, "lower_mark_eV": -9.3, "upper_mark_eV": -3.2}, "Ga 4p": {"electrons_per_atom": 2.2, "centre_eV": -3.39, "lower_mark_eV": -7.9, "upper_mark_eV": -1.2}, "C 2p": {"electrons_per_atom": 3.2, "centre_eV": -5.04, "lower_mark_eV": -6.6, "upper_mark_eV": -3.2}}, "states_at_the_fermi_level_per_eV_per_atom": 0.4, "mean_states_per_eV_per_atom_in_ranges_from_the_fermi_level": {"−1.5 to 0 eV": 0.39, "−0.3 to 0 eV": 0.3, "0 to 0.3 eV": 0.4, "0 to 1.5 eV": 0.56}, "shares_at_the_fermi_level_percent": {"Mn 3d": 43, "Nb 4d": 41, "Ga 4p": 8, "C 2p": 4, "Ga 4s": 1, "the rest": 4}, "states_at_the_fermi_level_per_eV_per_atom_of_its_element": {"Nb 4d": 0.66, "Mn 3d": 0.69, "Ga 4s": 0.009, "Ga 4p": 0.13, "C 2p": 0.058}}, "structure": {"cell": {"a": 3.04, "c": 13.009}, "sites": [["Nb", "2d", "1/3", "2/3", 0.0974], ["Mn", "2d", "1/3", "2/3", 0.4235], ["Ga", "2d", "1/3", "2/3", 0.7327], ["C", "1a", 0, 0, 0], ["C", "1b", 0, 0, 0.5]], "relaxed_in": "r²SCAN", "starting_structure": "a calculated one from the Open Quantum Materials Database"}, "ground_state": {"method": "r²SCAN", "program": "our DFT code", "energy_above_hull_meV_per_atom": 85, "magnetic_order": "ferromagnetic"}, "notes_on_the_results": {"notes": ["Within 1.5 eV of the Fermi level the density of states, per eV and atom and averaged over about 0.1 eV, is highest (0.72) at +1.45 eV. Within 1.5 eV of the Fermi level it is lowest (0.23) at −0.35 eV."]}, "run_times": {"this_property": ["Our DFT code, r²SCAN single point with density of states (8 atoms, 507 k-points, 3,125-point k-mesh for the density of states, spin-polarised): 25 s on 16 vCPUs (AMD EPYC)."]}}